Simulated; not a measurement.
{"formula": "TiO2", "space_group": "P3_121", "property": "electric field gradients and quadrupole couplings", "method": {"name": "r²SCAN", "program": "dft", "known_error": "In our tests on 74 crystals, 83 quadrupole couplings of various elements lay typically 10% from the measured ones, and within 25% four times in five, though small ones can be far off."}, "notes": ["The gradients are for atoms at rest. Vzz is the tensor's principal value of largest size. A coupling is the size of eQVzz/h, for the isotope's tabulated quadrupole moment Q (Stone, IAEA, INDC(NDS)-0833, 2021).", "The remaining notes are on the crystal's structure and ground state.", "In a wide-gap oxide of Ti, V, Nb, Ta, Mo or W, the gap in r²SCAN is typically 0 to 15% below the measured edge of absorption, by our tests."], "caution": "Some of these results are doubtful; see the notes after them.", "values": {"sites": {"Ti": {"Vzz_1e21_V_per_m2": -0.81, "asymmetry": 0.83, "Vzz_axis": "at 34° to its shortest bond (to O)", "isotope": "49Ti", "quadrupole_coupling_size_MHz": 4.82, "highest_NQR_line_MHz": 0.956}, "O": {"Vzz_1e21_V_per_m2": 1.72, "asymmetry": 0.14, "isotope": "17O", "quadrupole_coupling_size_MHz": 1.07, "highest_NQR_line_MHz": 0.319}}}, "measured": ["Measured on TiO2 (P42/mnm): field gradient asymmetry 0.19 (for Ti, at room temperature, by nuclear magnetic resonance, on a powder).", "Measured on TiO2 (I41/amd): quadrupole coupling 4.79 MHz (for Ti, for ⁴⁹Ti, at room temperature, by nuclear magnetic resonance, on a powder)."], "structure": {"cell": {"a": 5.554, "c": 6.05}, "sites": [["Ti", "3a", 0.4653, 0, "1/3"], ["O", "6c", 0.1454, 0.7268, 0.4518]], "relaxed_in": "r²SCAN", "starting_structure": "a calculated one from the Alexandria database"}, "ground_state": {"method": "r²SCAN", "program": "dft", "energy_above_hull_meV_per_atom": 135, "magnetic_order": "none"}, "notes_on_the_results": {"notes": ["Where the asymmetry is near 1, Vzz's sign and axis say little.", "The remaining notes are on the crystal's structure and ground state.", "The crystal's relaxation moved far from the starting structure.", "The crystal lies 135 meV per atom above another structure of this formula, a measured one (COD 7206075) in space group I4_1/amd.", "Another structure of this formula, a measured one (COD 9001681) in space group P4_2/mnm, lies 121 meV per atom below the crystal."]}, "run_times": {"this_property": ["r²SCAN single point with electric field gradients (9 atoms, 288 k-points): 12 s on 4 vCPUs (Intel Xeon)."]}}